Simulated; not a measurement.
{"formula": "V2AuC", "space_group": "R-3m", "property": "electric field gradients and quadrupole couplings", "method": {"name": "r²SCAN", "program": "dft", "known_error": "These runs use's own PAW data, which differ from the ground state's."}, "notes": ["The gradients are for atoms at rest. Vzz is the tensor's principal value of largest size. A coupling is the size of eQVzz/h, for the isotope's tabulated quadrupole moment Q (Stone, IAEA, INDC(NDS)-0833, 2021).", "Spin–orbit coupling is left out, which can move the gradients at and beside Au. In our tests it moved some heavy elements' by next to nothing, and Bi's in Bi₂Se₃ by over half."], "caution": "Some of these results are doubtful; see the notes after them.", "values": {"sites": {"V": {"Vzz_1e21_V_per_m2": 2.01, "asymmetry": 0.0, "isotope": "51V", "quadrupole_coupling_size_MHz": 2.52, "highest_NQR_line_MHz": 0.54}, "Au": {"Vzz_1e21_V_per_m2": -16.1, "asymmetry": 0.0, "Vzz_axis": "along c", "isotope": "197Au", "quadrupole_coupling_size_MHz": 213, "highest_NQR_line_MHz": 106}, "C": {"Vzz_1e21_V_per_m2": 0.01}}}, "structure": {"cell": {"a": 2.943, "c": 19.858}, "sites": [["V", "6c", 0, 0, 0.2201], ["Au", "3a", 0, 0, 0], ["C", "3b", 0, 0, 0.5]], "relaxed_in": "r²SCAN", "starting_structure": "a calculated one from the Alexandria database"}, "ground_state": {"method": "r²SCAN", "program": "dft", "energy_above_hull_meV_per_atom": 17, "magnetic_order": "none"}, "notes_on_the_results": {"notes": ["By Löwdin's projections in the DFT code, Au's d orbitals hold 9.62 electrons, and dxy + dx²−y² − (dxz + dyz)/2 − dz² is +0.09, with z along the axis of Vzz. These counts move charge from anions to cations, so they compare only between sites with like neighbours, and to about 0.03 electron. A positive imbalance makes Vzz more positive, but uneven p orbitals, which aren't counted, often outweigh it.", "The gradient at Au is less sure than the known error says. Those of linear gold(I) were 11 to 38% too small, and those of square-planar gold(III) up to 1.9 mm/s off, most of all where the measured one is near zero.", "At V and C, a coarser mesh of k-points may change the gradient by up to a quarter, or by 0.04 × 10²¹ V/m² where it is small.", "At C the asymmetry comes out as 0.00. Only Vzz is given as a value, and it shows only that the gradient is near zero, since in a metal so small a one may be mostly the k-mesh's noise."]}, "run_times": {"this_property": ["r²SCAN single point with electric field gradients (4 atoms, 25,600 k-points): 3.8 min on 4 vCPUs (Intel Xeon).", "r²SCAN single point with electric field gradients on a coarser k-mesh as a check (4 atoms, 10,584 k-points): 80 s on 4 vCPUs (Intel Xeon).", "r²SCAN single point (4 atoms, 5,488 k-points): 25 s on 4 vCPUs (AMD EPYC).", "Together these used 22 vCPU-minutes."]}}